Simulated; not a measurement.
{"formula": "C36H34CoN2O6", "space_group": "P-1", "property": "relaxed structure and formation energy", "method": {"name": "r²SCAN+rVV10", "program": "dft", "known_error": "On molecular and organic crystals with hydrogen in our tests, none with a Hubbard U, it put 14 formation energies 0.1 eV per atom below their measured enthalpies, and made volumes 5% too small, on average. Its competing phases and elements may have used any of our builds. Put on one zero, their energies agreed within 0.13 meV per atom in nine of ten, but about one magnetic run in fifty ended in another state."}, "notes": ["The hull is built from a list of measured and predicted phases of these elements, in the same method. Most of those were relaxed by a learned potential and then loosely by DFT, which in a few left the potential's cell as it was.", "In our tests the cohesive energies of 22 transition metals missed by 0.4 eV per atom on average, and a compound carries its elements' errors in proportion.", "The formation energy leaves out zero-point energy, which matters with so much hydrogen.", "An organic compound can lie far above the hull and still keep, since its bonds change only over high barriers.", "The groups are judged by their atoms' distances, and leave out bonds to metals.", "A label such as H1 counts that element's sites, in the structure's order.", "The formation energy is relative to N₂ molecules, H₂ molecules, ferromagnetic fcc Co (lower in r²SCAN+rVV10 than its usual form), graphite and O₂ molecules.", "Our list of phases has no other structure of this formula, so none was compared.", "Without a U, the gap in r²SCAN+rVV10 of a compound with moments on an open d shell can be several times too narrow.", "r²SCAN+rVV10 can choose the wrong magnetic order, or give one to a crystal that really has none."], "caution": "Some of these results are doubtful; see the notes after them.", "values": {"formation_energy_eV_per_atom": -0.18, "energy_above_hull_meV_per_atom": 167, "cohesive_energy_eV_per_atom": 5.1, "band_gap_eV": 1.43, "gap_is_direct": false, "least_direct_gap_eV": 1.49, "density_g_per_cm3": 1.45, "volume_Å3_per_atom": 9.43, "magnetic_order": "ferromagnetic", "kind_of_order_is_decided_in_this_method": false, "net_moment_μB_per_formula_unit": 3.0, "covalent_groups_of_non_metals_per_formula_unit": {"C3H7NO": 2, "C30H20O4": 1}, "dimensions_of_bonding": 1, "is_polar": false, "nearest_neighbours_Å": {"H–C": 1.08, "C–O": 1.25, "N–C": 1.33, "C–C": 1.36, "Co–O": 2.05}, "neighbours": {"N": "3 C (1 at 1.33 and 2 at 1.45 Å)", "H1, H2, H3, H4, H5, H6, H7, H8, H9, H10, H11, H12, H13, H14, H15, H16 and H17": "1 C at 1.08 to 1.10 Å", "Co": "6 O (2 at 2.05, 2 at 2.09 and 2 at 2.15 Å)", "C1, C2, C3, C5, C7, C8, C12, C14, C16 and C18": "1 H at 1.08 to 1.09 Å and 2 C at 1.36 to 1.43 Å (C–C–C 119 to 125°)", "C4, C10, C13 and C17": "3 C at 1.36 to 1.48 Å", "C6": "2 O at 1.27 Å (120° apart) and 1 C at 1.48 Å", "C9 and C15": "3 H at 1.09 Å and 1 N at 1.45 Å", "C11": "1 H at 1.10 Å, 1 O at 1.25 Å and 1 N at 1.33 Å (O–C–N 123°)", "O1, O2 and O3": "1 C at 1.25 to 1.27 Å and 1 Co at 2.05 to 2.15 Å (C–O–Co 87 to 117°)"}, "lowest_mixture_of_other_formulas": [{"formula": "C", "share_of_atoms": 0.405}, {"formula": "CH4", "space_group": "I-43m", "share_of_atoms": 0.253, "formation_energy_eV_per_atom": -0.258, "structure_is_from": "the Materials Project"}, {"formula": "NH3·H2O", "space_group": "Pbca", "share_of_atoms": 0.177, "formation_energy_eV_per_atom": -0.675}, {"formula": "H2O", "space_group": "R-3", "share_of_atoms": 0.152, "formation_energy_eV_per_atom": -1.067, "structure_is_from": "the Materials Project"}, {"formula": "Co", "share_of_atoms": 0.013}], "energy_above_that_mixture_meV_per_atom": 167}, "structure": {"cell": {"a": 6.096, "b": 7.255, "c": 17.201, "alpha": 97.83, "beta": 96.34, "gamma": 95.22}, "sites": [["N", "2i", 0.3936, 0.399, 0.913], ["H", "2i", 0.0253, 0.9052, 0.2561], ["H", "2i", 0.0216, 0.7029, 0.5193], ["H", "2i", 0.0323, 0.3482, 0.2359], ["H", "2i", 0.1492, 0.5662, 0.9471], ["H", "2i", 0.1988, 0.5611, 0.8472], ["H", "2i", 0.1849, 0.7248, 0.6778], ["H", "2i", 0.2276, 0.5406, 0.3586], ["H", "2i", 0.2816, 0.3159, 0.7195], ["H", "2i", 0.2795, 0.4837, 0.0865], ["H", "2i", 0.3322, 0.0269, 0.3629], ["H", "2i", 0.3247, 0.9252, 0.4955], ["H", "2i", 0.3225, 0.7321, 0.1067], ["H", "2i", 0.3258, 0.3331, 0.4639], ["H", "2i", 0.3939, 0.6894, 0.9231], ["H", "2i", 0.4026, 0.1333, 0.9393], ["H", "2i", 0.3782, 0.9107, 0.8019], ["H", "2i", 0.4119, 0.5946, 0.1803], ["Co", "1a", 0, 0, 0], ["C", "2i", 0.0247, 0.8612, 0.3139], ["C", "2i", 0.0195, 0.7487, 0.4619], ["C", "2i", 0.1479, 0.2641, 0.6724], ["C", "2i", 0.1551, 0.3221, 0.5979], ["C", "2i", 0.1962, 0.9306, 0.3741], ["C", "2i", 0.1962, 0.1147, 0.1319], ["C", "2i", 0.1922, 0.8734, 0.448], ["C", "2i", 0.2027, 0.3316, 0.2562], ["C", "2i", 0.2768, 0.5634, 0.9077], ["C", "2i", 0.3132, 0.207, 0.2096], ["C", "2i", 0.302, 0.2511, 0.9397], ["C", "2i", 0.3119, 0.4388, 0.3244], ["C", "2i", 0.3436, 0.4487, 0.5833], ["C", "2i", 0.3567, 0.7083, 0.6969], ["C", "2i", 0.3927, 0.6036, 0.117], ["C", "2i", 0.4118, 0.44, 0.5103], ["C", "2i", 0.4644, 0.5769, 0.652], ["C", "2i", 0.4659, 0.815, 0.7658], ["O", "2i", 0.0093, 0.8719, 0.8843], ["O", "2i", 0.1159, 0.2449, 0.9641], ["O", "2i", 0.3013, 0.031, 0.0805]], "relaxed_in": "r²SCAN+rVV10", "before_relaxation": {"source": "a measured one from the Crystallography Open Database", "space_group": "P-1", "cell": {"a": 6, "b": 7, "c": 17.422, "alpha": 96.72, "beta": 96.87, "gamma": 96}, "sites": [["N", "2i", 0.396, 0.3843, 0.91], ["H", "2i", 0.0134, 0.9163, 0.271], ["H", "2i", 0.023, 0.7053, 0.5119], ["H", "2i", 0.0443, 0.355, 0.2386], ["H", "2i", 0.1558, 0.5371, 0.9364], ["H", "2i", 0.2046, 0.5335, 0.8479], ["H", "2i", 0.2163, 0.7192, 0.6772], ["H", "2i", 0.2292, 0.5335, 0.3534], ["H", "2i", 0.2817, 0.2964, 0.7074], ["H", "2i", 0.2882, 0.4984, 0.0919], ["H", "2i", 0.3102, 0.0237, 0.3684], ["H", "2i", 0.316, 0.918, 0.4885], ["H", "2i", 0.3207, 0.7302, 0.1064], ["H", "2i", 0.3279, 0.3475, 0.4696], ["H", "2i", 0.376, 0.6617, 0.9167], ["H", "2i", 0.3902, 0.1354, 0.9416], ["H", "2i", 0.3987, 0.893, 0.7934], ["H", "2i", 0.4078, 0.6098, 0.1743], ["Co", "1a", 0, 0, 0], ["C", "2i", 0.013, 0.8718, 0.3204], ["C", "2i", 0.021, 0.7495, 0.4623], ["C", "2i", 0.1599, 0.2522, 0.6671], ["C", "2i", 0.1598, 0.315, 0.5955], ["C", "2i", 0.1889, 0.9351, 0.3781], ["C", "2i", 0.1908, 0.1238, 0.1316], ["C", "2i", 0.1927, 0.8736, 0.4487], ["C", "2i", 0.1981, 0.3413, 0.2548], ["C", "2i", 0.2742, 0.5407, 0.9022], ["C", "2i", 0.3062, 0.2175, 0.21], ["C", "2i", 0.3082, 0.2439, 0.9383], ["C", "2i", 0.3081, 0.4476, 0.3235], ["C", "2i", 0.3485, 0.4434, 0.5815], ["C", "2i", 0.3674, 0.7001, 0.6949], ["C", "2i", 0.388, 0.6133, 0.1179], ["C", "2i", 0.4113, 0.4397, 0.5099], ["C", "2i", 0.472, 0.5698, 0.6515], ["C", "2i", 0.4763, 0.805, 0.764], ["O", "2i", 0.0111, 0.858, 0.8871], ["O", "2i", 0.1238, 0.2355, 0.9623], ["O", "2i", 0.2963, 0.0344, 0.0839]]}}, "measured": ["Measured at 153 K: a = 6.000 Å, b = 7.000 Å, c = 17.422 Å, α = 96.72°, β = 96.87° and γ = 96.00° (Guo et al., Journal of the American Chemical Society, 2014; COD 4122828). The relaxed volume is 4.0% larger. In the measured cell, the relaxed fractional coordinates put every atom but H within 0.18 Å of its measured place, and every H within 0.29 Å. A measured place of H is often rough, above all where it was found with X-rays, which hardly see H and put it too near the atom that it is bonded to."], "notes_on_the_results": {"notes": ["DFT reaches this structure both by itself and after a learned potential has taken the relaxation's first steps. No distortion of lower symmetry was looked for, except any that an order of spins or orbitals brings, so the crystal may be unstable against one.", "Another state ties with parallel spins, which are shown by convention.", "The lowest orders that were compared lie within 1 meV per magnetic atom of each other, so in this method the crystal would order only below about 10 K, if at all, unless other pairs of spins couple more strongly.", "The strongest bonds, judged by their lengths, form chains, and the shortest contact between those is H–H at 2.11 Å. Between atoms other than H it is C–O at 2.93 Å.", "The magnetic order is undecided, since the lowest states are too close to rank with confidence.", "The band gap runs from the top of the valence bands at the zone-boundary point k = (0, 0.5, −0.5) in the minority spin to the bottom of the conduction bands at the zone-boundary point k = (0.5, −0.5, 0) in the other. The least direct gap within one spin lies at the zone-boundary point k = (0.5, −0.5, 0). Here k is in the reciprocal axes of the conventional cell."]}, "run_times": {"relaxation_and_ground_state": ["The learned potential PET-OMat, first guess at the structure, which DFT may not use (79 atoms): 77 s on 4 vCPUs (AMD EPYC).", "r²SCAN+rVV10 single point, 19 runs: from 11 s (79 atoms, 12 k-points, light settings) to 84 s (79 atoms, 60 k-points, spin-polarised) on 16 vCPUs (AMD EPYC), summing to 8.6 min.", "r²SCAN+rVV10 relaxation, 8 runs (spin-polarised): from 31 s (79 atoms, 16 k-points, 2 steps) to 2.5 min (79 atoms, 16 k-points, 15 steps) on 16 vCPUs (AMD EPYC), summing to 11 min.", "r²SCAN+rVV10 single point with band energies, 3 runs (79 atoms, 60 k-points, spin-polarised): from 91 s (bands at 52 k-points) to 1.8 min (bands at 56 k-points) on 16 vCPUs (AMD EPYC), summing to 4.8 min.", "Together these used 6.7 vCPU-hours."]}}